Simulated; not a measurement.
{"formula": "Li2CoGaF8", "space_group": "Cmmm", "property": "band gap", "method": {"name": "HSE06, without phonons or spin–orbit coupling", "program": "dft", "known_error": "In our tests on 44 magnetic insulators of 3d metals, HSE06 missed the measured gap, mostly an edge of absorption, by 0.7 eV on average, and was usually too wide."}, "notes": ["Whether the gap is direct is judged in the zone of the magnetic cell, which is twice as large as the crystal's primitive cell and folds its bands.", "Excitations within a partly filled d shell can absorb light far below this gap.", "The remaining notes are on the crystal's structure and ground state.", "r²SCAN+U can choose the wrong magnetic order, or give one to a crystal that really has none."], "values": {"band_gap_eV": 4.35, "gap_type": "indirect, but nearly direct", "least_direct_gap_eV": 4.37, "sizes_of_the_largest_moments_within_atomic_spheres_μB": {"Co": 3.15, "F": 0.16}}, "structure": {"cell": {"a": 6.301, "b": 6.601, "c": 6.027}, "sites": [["Li", "4k", 0, 0, 0.2582], ["Co", "2b", 0.5, 0, 0], ["Ga", "2c", 0.5, 0, 0.5], ["F", "4g", 0.2108, 0, 0], ["F", "4h", 0.2086, 0, 0.5], ["F", "8n", 0, 0.3096, 0.2552]], "relaxed_in": "r²SCAN+U (U = 2.3 eV on Co)", "starting_structure": "a calculated one from the Alexandria database"}, "ground_state": {"method": "r²SCAN+U", "program": "dft", "energy_above_hull_meV_per_atom": 1, "band_gap_eV": 2.66, "magnetic_order": "antiferromagnetic"}, "run_times": {"this_property": ["HSE06 single point with band energies (24 atoms, 30 k-points, bands at 7 k-points, spin-polarised): 31 s on 16 vCPUs (AMD EPYC)."]}}